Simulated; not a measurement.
{"formula": "Li3BN2", "space_group": "P2_1/c", "property": "point defect", "of": {"defect": "Si on B's site"}, "method": {"name": "DD-RSH-CAM supercell at one k-point, with the atoms held where r²SCAN left them after a search in PBEsol, and corrected for its size", "program": "VASP 6.6.1, with our DFT code for the band gap and the permittivities, and pydefect 0.10.1 for the correction", "known_error": "Seventeen donors' levels were 0.19 eV from measured ones on average, but the six deeper than 0.1 eV were 0.4 off and the worst 1.7."}, "notes": ["Charges from +1 to −3 were calculated, in a supercell of 96 atoms whose images lie 9.7 Å apart. There, at one mean-value k-point, away from Γ, VASP relaxed 20 defect structures with PBEsol, and then, with r²SCAN, the best at each charge that the defect held. A relaxation stops, often at its first step in the second functional, once it is predicted to gain under 4 meV more in the first or 8 meV in the second, and that gain is counted. One that runs out of steps may have up to 50 meV left. The size correction (after Kumagai and Oba) uses a static permittivity of 7.7 to 11.2 by axis.", "Only the nearest neighbours are listed, so longer bonds may be left out.", "The remaining notes are on the crystal's structure and ground state.", "The gap in r²SCAN is typically 20 to 30% too narrow, by our tests."], "caution": "Some of these results are doubtful; see the notes after them.", "values": {"host_band_gap_eV": 5.92, "stable_charges": [1, -1, -2, -3], "transition_levels": [{"charges": "+1/-1", "above_valence_band_eV": 3.64, "below_conduction_band_eV": 2.28}, {"charges": "-1/-2", "above_valence_band_eV": 5.45, "below_conduction_band_eV": 0.48}, {"charges": "-2/-3", "above_valence_band_eV": 5.67, "below_conduction_band_eV": 0.25}]}, "structure": {"cell": {"a": 5.105, "b": 7.039, "c": 6.722, "beta": 112.85}, "sites": [["Li", "4e", 0.2428, 0.2078, 0.3136], ["Li", "4e", 0.2487, 0.5126, 0.1247], ["Li", "4e", 0.2503, 0.5167, 0.5012], ["B", "4e", 0.2851, 0.6803, 0.8239], ["N", "4e", 0.0652, 0.5618, 0.7813], ["N", "4e", 0.4938, 0.2032, 0.1338]], "relaxed_in": "r²SCAN", "starting_structure": "a calculated one from the Materials Project"}, "ground_state": {"method": "r²SCAN", "program": "our DFT code", "energy_above_hull_meV_per_atom": 0, "magnetic_order": "none"}, "notes_on_the_results": {"notes": ["VASP then ran DD-RSH-CAM on five of the defect's structures and on the perfect cell, with the atoms held. Those are the states that were stable in r²SCAN or might become so, and the hybrid hasn't tested any other charge. The valence-band top is the perfect cell's highest level, moved by r²SCAN's step from its k-point to the true top, and the gap of 5.9 eV is DD-RSH-CAM's by our DFT code. DD-RSH-CAM's share of exact exchange falls from 100% at short range to 28% at long range, which is the inverse of the crystal's electronic permittivity, and is half way between at 0.4 Å.", "As the Fermi level rises through the gap, the defect's charge goes from +1 to −1, then −2, then −3. (+1/−1) lies 3.64 eV above the valence-band top and 2.28 eV below the conduction-band bottom. It takes more than one electron at once (negative U), and there the charge 0 lies 0.19 eV higher. (−1/−2) lies 5.45 eV above the valence-band top and 0.48 eV below the conduction-band bottom. (−2/−3) lies 5.67 eV above the valence-band top and 0.25 eV below the conduction-band bottom.", "Counting from the valence-band top, the study from r²SCAN's energies, in HSE06's gap of 4.7 eV, has (+1/−1) at 2.81 eV; (−1/−2) at 4.65 eV. That puts (+1/−1) 1.90 eV and (−1/−2) 0.06 eV below HSE06's conduction-band bottom.", "At a charge of +1, it has 3 N at 1.63 to 1.81 Å, where B had 2 N at 1.34 Å, and lies 0.7 Å off the site, and one N atom has moved 0.9 Å towards the defect's site. At a charge of −1, it has 2 N at 1.66 Å, where B had 2 N at 1.34 Å, and lies 0.4 Å off the site. At a charge of −2, with one unpaired electron and 61% of the atoms' spin on one Si, two N and one Li, it has 2 N at 1.70 Å, where B had 2 N at 1.34 Å, and lies 0.4 Å off the site. At a charge of −3, it has 2 N at 1.72 Å, where B had 2 N at 1.34 Å, and lies 0.5 Å off the site, and one N atom has moved 0.8 Å off its site.", "That near the conduction-band bottom, and at so high a charge, (−2/−3) may not lie in the gap at all, given the error of the correction for the cell's size.", "The charge −2 is stable by only 0.11 eV, which is within this method's error, so it may not be stable at all. In the study in r²SCAN, the last electron at a charge of −2 and −3 is bound hardly more deeply, if at all, than one that traps itself in the perfect crystal, which gains perhaps 0.42 eV with its self-interaction avoided. So it may belong or pass to the host, and those charges may not be stable."]}, "run_times": {"this_property": ["Our DFT code, r²SCAN DFPT permittivity and Born charges with their ground state (24 atoms, 48 k-points, further k-points of its own for the field's response): 12 s on 16 vCPUs (AMD EPYC).", "Our DFT code, RPA@r²SCAN dielectric matrix at one q-point with its ground state (24 atoms, 4 k-points, 928 empty bands, 150 eV screening cutoff): 36 s on 16 vCPUs (Intel Xeon).", "Our DFT code, DD-RSH-CAM single point (24 atoms, 24 k-points): 17 s on 16 vCPUs (AMD EPYC).", "Our DFT code, DD-RSH-CAM's screened stand-in single point with band energies (24 atoms, 24 k-points, bands at 3 k-points): 27 s on 16 vCPUs (AMD EPYC).", "Our DFT code, r²SCAN single point (24 atoms, 48 k-points): 10 s on 4 vCPUs (Intel Xeon).", "Our DFT code, HSE06 single point with band energies (24 atoms, 24 k-points, bands at 3 k-points): 40 s on 16 vCPUs (AMD EPYC).", "Our DFT code, r²SCAN single point with band energies (24 atoms, 90 k-points, bands at 4 k-points): 18 s on 4 vCPUs (AMD EPYC).", "Our DFT code, r²SCAN DFPT Γ-point phonons, permittivity and Born charges with their ground state (24 atoms, 48 k-points, further k-points of its own for the field's response): 36 s on 16 vCPUs (AMD EPYC).", "pydefect, finite-size charge corrections, 24 runs: 2 to 3 s each on 4 vCPUs, summing to 54 s.", "Its runs, timed or not, include those on the perfect crystal, and the semilocal search for the defect's structures."]}}